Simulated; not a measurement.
{"title": "A matched pair for the selective deposition of HfO₂: Hf(NO₃)₄, with no inhibitor, on W(110) and on Si₃N₄", "precursor": "Hf(NO₃)₄ [tetrakis(nitrato)hafnium]", "series": ["Selective deposition: each precursor, with no inhibitor, on two surfaces. The first is bare W(110), and the second is amorphous Si₃N₄ with 4.3 NH₂ and 4.3 NH per nm²"], "method": "Plane-wave PAW DFT, on periodic slabs. Learned potentials quenched any glass and proposed the poses and paths, and r²SCAN+rVV10 refined the lowest, so it gives the structures, bond lengths and charges. The other functionals' energies are single points on those structures, with hybrids only where the slab has a gap. A lower pose or path may exist, and only a few sorts of first reaction were searched.", "known_errors": "Such calculations failed our test of whether they predict a measured selectivity. A kinetic rule, which we fixed beforehand, turned their energies into a call of growth on one surface, on the other, or with no selectivity. It was right for 22 of 50 published cases (44%), where always saying “no selectivity” is right for 25. Of the 25 selective cases it got 6 and had 3 backwards, and it called 9 of the other 25 selective. Where all the functionals agreed it was right for 19 of 38. On 24 further cases it got 11, as does that same guess. This tests the slabs, the energies and that rule together, and says nothing of any one energy's accuracy. The simpler comparisons of rates that are given here weren't tested themselves, and neither they nor the methods' agreement should be read as a forecast of whether or where a film grows. Each surface is one small, ideal patch, which is taken to stay as it is. A rate is that of the most reactive site that was found, however scarce, so a face with few such sites can seem as reactive as one with many. Steps, grain boundaries, dirt, later reactions, the precursor's decomposition in the gas and the growth of nuclei are left out, so a ratio of first steps' rates isn't a film's selectivity. This method's transition states missed our check against measurements: r²SCAN+rVV10 put 18 of 19, mostly of small molecules on silicon and metals, lower against the gas than experiments do, and was off by 0.38 eV on average (76% of their mean size, or 3.7 decades in a rate at 250 °C), and rev-vdW-DF2 by 0.30 eV (59%). A second check judged r²SCAN+rVV10's mean errors by pass marks that we fixed beforehand. Its measurements are mostly of small molecules, and its desorptions mostly of weakly bound ones, near 200 K. The 55 free-energy barriers to desorption from metals were 22% off, mostly too high, which passes, but is no better than guessing one value for all (rev-vdW-DF2 was 30% off, mostly too low, and misses). Without Au and Ag r²SCAN+rVV10's error is 32%, which would miss. The 31 on bare oxides and graphite were 18% off, which passes (rev-vdW-DF2 was 29% off, and misses). The 20 prefactors of desorption were 1.5 decades off, mostly too high, which only just passes, but is no better than guessing one value for all. The 16 free-energy barriers to a first reaction on metals were 26% off, mostly too low, which misses (rev-vdW-DF2 was 26% off, mostly too low, and misses). The 14 free-energy barriers to a layer's decomposition on metals were 51% off, mostly too high, which misses, and is no better than guessing one value for all (rev-vdW-DF2 was 50% off, and misses). The worst was four times too high, in a perfect layer that left its fragments no free site, and 3 more layers gave no value. The 10 chances that a precursor reacts at a collision were 4.2 decades off, too high in 8, which misses, and is no better than guessing one value for all (rev-vdW-DF2 was 4.0 decades off, too high in 8, and misses). About half of those references are our estimates from the dose that saturates a face, whereas the calculation is for its best site. The 12 chances that H₂ or CH₄ reacts at a collision with a metal were 1.6 decades off, too high in 12, which passes (rev-vdW-DF2 was 1.0 decades off, too high in 10, and passes). The 43 full layers' densities were 27% off, which misses. On metals the outcome was right for 42 of 43 molecules that react on heating, and 18 of 27 that leave whole, which misses. Another 5 of its slowest cases hadn't ended. No rate was checked for a precursor of Mo, Ru or Hf, on a native oxide, or for any precursor on a layer. The Si₃N₄ slab isn't in its lowest form. The values here count from the slab as it was prepared, unless they say otherwise.", "definitions": "Energies are electronic ones, in eV, with no zero-point term. A binding energy, a top and a reaction energy count from the surface and the molecule apart, and are negative where they lie lower. A reaction's top is its highest saddle, or what stands in for one, and its products may lie higher still. Its barrier is that top above the whole molecule's bound state, as it's given. No barrier was searched between that state and the gas or a path's start, so the desorption barrier is taken as the binding's size. A reaction's values are those of the site where its path was followed, and its product may lie lower at another. A table of the fastest reaction's rates takes each method's own fastest at each temperature. A star marks what is bound to the surface, and ·H a molecule or ligand that has taken up a hydrogen.", "rates": {"about": "Rates are by transition-state theory, from each named method's energies on r²SCAN+rVV10's structures, with a value for each temperature. The spread is the range of the methods' logarithms. rev-vdW-DF2 and optB88-vdW are close kin, so their agreement shows little. Gases are ideal, with their translation, rigid rotation, symmetry number and spin. Calculated vibrations are r²SCAN+rVV10's harmonic ones, of the whole molecule and of the surface's light atoms that it engages. A small imaginary one counts as real, and any under 50 cm⁻¹ is raised to that. Every site is taken to cover 0.2 nm², to match the calculated one, to ignore its neighbours and to trap each molecule that strikes it while it's empty. Desorption follows from that by detailed balance. “At once” marks a constant over kT/h, about 10¹³ s⁻¹, where this theory fails and no spread is given. A reaction's rate is how fast an unreacted site is converted for good, if that were its only reaction. A product can fall back until its by-product leaves, or until a further step uses it up, which is assumed to take a second. Only the time that a site spends unreacted is counted, so a rate can exceed that step's. The rate includes the wait for a molecule, so it can't exceed the collisions, and methods that all reach that limit may still differ on the barrier. Tunnelling, other conformers and a weakly bound molecule's free gliding are left out, so the spread isn't the whole error. These are single steps on an ideal face, and not rates of growth.", "celsius": [150, 250, 350], "pressures_Pa": {"precursor": 10}}, "surfaces": {"W(110)": {"is": "bare W(110)", "work_function_eV": {"r²SCAN+rVV10": 4.99}}, "Si₃N₄": {"is": "amorphous Si₃N₄ with 4.3 NH₂ and 4.3 NH per nm²", "note": "This is one patch of 1.2 nm² of one glass, whose sites differ from each other and from other patches'. Its top has tetrahedra that share an edge, which may be unusually reactive.", "slab's_band_edges_from_the_vacuum_eV": {"r²SCAN+rVV10": {"highest_filled": -4.53, "lowest_empty": -0.76}, "HSE06-D3(BJ)": {"highest_filled": -5.15, "lowest_empty": -0.75}}}}, "precursor_on_the_clean_surfaces": {"W(110)": {"cell": "1.13 nm², 64 atoms before the gas, 3×3 k-points and 540 eV", "doubts": ["Some of these results are doubtful; see the notes after them."], "whole_molecule": "No adsorbed state in which it stays whole is given.", "fastest_reaction_by_r²SCAN+rVV10_at_250_C": {"equation": "Hf(NO₃)₄ → HfN₃O₁₀* + O* + NO*, in which further bonds part too", "doubts": ["Some of these results are doubtful; see the notes after them."], "sort": "scission of its N–O bond", "bader_charge_of_the_gas's_atoms_at_its_end_e": -3.96, "reaction_energy_eV": {"r²SCAN+rVV10": -11.21, "rev-vdW-DF2": -10.42, "optB88-vdW": -10.83, "spread": "0.79 eV (7%)"}, "vibrations": "calculated", "notes_on_the_results": {"doubts": ["No barrier was found on the path to its product, so its rate is an upper limit.", "Bonds other than its own changed too, and the energies include that."]}}, "log10_rate_of_the_fastest_reaction_per_site_per_second": {"r²SCAN+rVV10": [4.1, 4.0, 4.0], "rev-vdW-DF2": [4.1, 4.0, 4.0], "optB88-vdW": [4.1, 4.0, 4.0], "spread": [0.0, 0.0, 0.0]}, "notes_on_the_results": {"doubts": ["No bound state of the whole molecule was found, as the poses that DFT relaxed reacted.", "The search for poses also met a reacted state (Hf(NO₃)₄ → HfN₃O₇* + NO* + O* + O* + O* + O*) at about -26.1 eV in r²SCAN+rVV10, below the bound molecule and every product on the surface that is given. No path to it is given, so the molecule may be held more firmly than these values and rates suggest."]}}, "Si₃N₄": {"cell": "1.16 nm², 105 atoms before the gas, 1×1 k-points and 540 eV", "whole_molecule": {"held_by": "1 bond between its Hf and the face's N and 4 hydrogen bonds between its O and the face's H", "shortest_distances_Å": {"its Hf to the face's N": 2.28, "its O to the face's H": 2.08}, "its_most_stretched_bond": "Hf–O, by 6%", "bader_charge_of_the_bound_molecule_e": -0.22, "binding_energy_eV": {"r²SCAN+rVV10": -1.89, "rev-vdW-DF2": -1.59, "optB88-vdW": -1.9, "HSE06-D3(BJ)": -1.85, "ωB97M-V": -1.97, "spread": "0.38 eV (20%)"}, "vibrations": "calculated", "desorption": {"log10_prefactor_per_second_at_250_C": 19.7, "log10_rate_constant_per_second": {"r²SCAN+rVV10": [-1.4, 2.7, 5.4], "rev-vdW-DF2": [2.2, 5.5, 7.8], "optB88-vdW": [-1.5, 2.6, 5.3], "HSE06-D3(BJ)": [-1.0, 3.0, 5.7], "ωB97M-V": [-2.4, 1.9, 4.7], "spread": [4.6, 3.6, 3.1]}}}, "fastest_reaction_by_r²SCAN+rVV10_at_250_C": {"equation": "N–H* + Hf(NO₃)₄ → N–Hf(NO₃)₃* + HNO₃", "doubts": ["Some of these results are doubtful; see the notes after them."], "sort": "exchange of its NO₃ with the face's N–H", "lengths_at_its_top_Å": {"N–H, parting": 1.46, "H–O, forming": 1.1, "Hf–N, forming": 2.18}, "barrier_eV": {"rev-vdW-DF2": 1.03, "optB88-vdW": 1.08, "HSE06-D3(BJ)": 1.06, "ωB97M-V": 1.18}, "top_eV": {"rev-vdW-DF2": -0.56, "optB88-vdW": -0.82, "HSE06-D3(BJ)": -0.79, "ωB97M-V": -0.79}, "reaction_energy_with_the_by_product_in_the_gas_eV": {"r²SCAN+rVV10": -0.31, "rev-vdW-DF2": -0.24, "optB88-vdW": -0.39, "HSE06-D3(BJ)": -0.47, "ωB97M-V": -0.38, "spread": "0.23 eV (74%)"}, "desorption_barrier_of_the_by_product_eV": {"r²SCAN+rVV10": 0.54, "rev-vdW-DF2": 0.4, "optB88-vdW": 0.52, "HSE06-D3(BJ)": 0.42, "ωB97M-V": 0.53, "spread": "0.14 eV (26%)"}, "vibrations": "calculated", "log10_prefactor_per_second_at_250_C": 12.2, "notes_on_the_results": {"doubts": ["On its path the molecule comes near its periodic image, so the values include that contact."]}}, "log10_rate_of_the_fastest_reaction_per_site_per_second": {"r²SCAN+rVV10": [-0.8, 2.0], "rev-vdW-DF2": [0.6, 1.3, 0.6], "optB88-vdW": [-0.2, 2.6], "HSE06-D3(BJ)": [0.2, 2.5, 2.4], "ωB97M-V": [-1.3, 1.4]}}}, "comparison": {"about": "These are calculated steps on ideal slabs, and no forecast of whether or where a film grows, even where the methods agree. A rule that we built on such steps called 22 of 50 published cases of selective deposition rightly (44%), where always saying “no selectivity” gets 25. What follows comes from the same states as the rates above. The precursor's uptake is how often an empty site gains it for at least a second. Where the bound molecule stays that long, every collision is assumed to count, less any that a calculated saddle before that state turns back. Otherwise it's the collisions times the chance of its likeliest reaction that leaves its central atom there. It has a range where a product can fall back or carry that atom off, or where the whole molecule, if it ignored its neighbours, would fill most sites but leaves within a second, as the further step that uses that state up takes a second or no time. Where r²SCAN+rVV10 has a by-product leave within that second, its calculated exit is the further step, and gives no range.", "log10_of_the_precursor's_uptake_on_W(110)_over_that_on_Si₃N₄": {"r²SCAN+rVV10": [0.0, 0.7], "rev-vdW-DF2": ["0.0 to 1.6", 2.7, 3.4], "optB88-vdW": [0.0, 0.5, 1.4]}, "at_250_C": "By r²SCAN+rVV10, on W(110) the precursor is taken up by reacting (Hf(NO₃)₄ → HfN₃O₁₀* + O* + NO*, in which further bonds part too), at about 10^4 s⁻¹. On W(110) DFT didn't search for a barrier on the way to that path's start, so the rate may be too high. On Si₃N₄ the precursor is taken up by reacting (N–H* + Hf(NO₃)₄ → N–Hf(NO₃)₃* + HNO₃), at about 10^3 s⁻¹. On Si₃N₄ that uptake is an empty site's, but most sites hold the whole molecule, and so react at about 10^2 s⁻¹. Its calculated uptake is within tenfold on the two by r²SCAN+rVV10 and optB88-vdW, but at least tenfold faster on W(110) by rev-vdW-DF2. It's over 1 s⁻¹ on both by all 3 methods."}, "run_times": {"about": "Measured hours of all the calculations that this pair draws on, most of which other records share. A card is a GPU.", "programs": ["dft", "dft", "PET-MAD-S 1.6.0", "simple-dftd3 1.7"], "r²SCAN+rVV10": {"core_hours": 379.08, "card_hours": 0.11}, "rev-vdW-DF2": {"core_hours": 10.76}, "optB88-vdW": {"core_hours": 8.88}, "HSE06-D3(BJ)": {"core_hours": 4.81, "card_hours": 0.01}, "ωB97M-V": {"core_hours": 2.58, "card_hours": 0.05}, "searches, and other runs": {"core_hours": 109.99, "card_hours": 0.07}}}